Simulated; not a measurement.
{"formula": "Y3Sc2Ga3O12", "space_group": "Ia-3d", "property": "effective masses", "method": {"name": "r²SCAN without spin–orbit coupling or phonons, as the bare bands' conductivity masses, averaged over each edge's carriers at 300 K", "program": "The DFT code and BoltzTraP2 26.3.1", "known_error": "We have no test on bands as narrow as its holes', whose masses depend strongly on the functional, and whose real carriers often hop as small polarons, while in our tests the electrons' masses of 12 semiconductors were 8% off HSE06's."}, "notes": ["The distance to the next band is the least at one k-point, among the states within 0.1 eV of the edge.", "The remaining notes are on the crystal's structure and ground state.", "The gap in r²SCAN is typically 20 to 30% too narrow, by our tests."], "structure": {"cell": {"a": 12.482}, "sites": [["Y", "24c", 0.125, 0, 0.25], ["Sc", "16a", 0, 0, 0], ["Ga", "24d", 0.375, 0, 0.25], ["O", "96h", 0.0282, 0.0586, 0.6546]], "relaxed_in": "r²SCAN", "starting_structure": "a calculated one from the Materials Project"}, "values": {"electron_mass_mₑ": 0.46, "electron_density_of_states_mass_mₑ": 0.45, "effective_density_of_conduction_states_at_300_K_per_cm3": 7.6e+18, "conduction_bottom_at": "Γ", "distance_to_the_next_conduction_band_eV": 0.99, "hole_mass_mₑ": 5.2, "hole_density_of_states_mass_mₑ": 8.2, "effective_density_of_valence_states_at_300_K_per_cm3": 5.9e+20, "valence_top_at": "Γ", "distance_to_the_next_valence_band_eV": 0.0}, "ground_state": {"method": "r²SCAN", "program": "dft", "energy_above_hull_meV_per_atom": 0, "magnetic_order": "none"}, "notes_on_the_results": {"notes": ["Three bands meet at the valence top, to within 5 meV."]}, "run_times": {"this_property": ["r²SCAN single point with band energies, 7 runs (80 atoms, 3×3×3 k-mesh): from 18 s (bands at 8 k-points) to 11 min (bands at 320 k-points) on 16 vCPUs (Intel Xeon), summing to 23 min.", "BoltzTraP2, band interpolation and Boltzmann transport (80 atoms, 21 bands, 109 irreducible k-points): 4 s on 4 vCPUs (AMD EPYC).", "Together these used 6.3 vCPU-hours."]}}